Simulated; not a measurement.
{"formula": "MnRh4ZnGa2", "space_group": "P4/mmm", "property": "relaxed structure and formation energy", "method": {"name": "r²SCAN", "program": "dft", "known_error": "On magnetic metals in our tests, it missed measured formation enthalpies by 0.08 eV per atom and volumes by 2% on average. Its competing phases and elements may have used one too. Put on one zero, their energies agreed within 0.13 meV per atom in nine of ten, but about one magnetic run in fifty ended in another state."}, "notes": ["A learned potential took the relaxation's first steps, and DFT finished it. No distortion of lower symmetry was looked for, except any that an order of spins or orbitals brings, so the crystal may be unstable against one.", "The hull is built from a list of measured and predicted phases of these elements, in the same method. Most of those were relaxed by a learned potential and then loosely by DFT, which in a few left the potential's cell as it was.", "In our tests the cohesive energies of 22 transition metals missed by 0.4 eV per atom on average, and a compound carries its elements' errors in proportion.", "The states at the Fermi level are averaged over about 0.1 eV.", "A label such as Ga1 counts that element's sites, in the structure's order.", "Our list of phases has no other structure of this formula, so none was compared.", "r²SCAN can give a metal moments that are too large, or that the real one lacks, and can choose the wrong order."], "values": {"formation_energy_eV_per_atom": -0.681, "energy_above_hull_meV_per_atom": 0, "cohesive_energy_eV_per_atom": 4.7, "band_gap_eV": 0.0, "states_at_fermi_level_per_eV_per_atom": 0.38, "unenhanced_sommerfeld_coefficient_mJ_per_K2_per_mol_of_atoms": 0.9, "density_g_per_cm3": 10.33, "volume_Å3_per_atom": 13.5, "magnetic_order": "antiferromagnetic", "kind_of_order_is_decided_in_this_method": true, "net_moment_μB_per_formula_unit": 0.0, "dimensions_of_bonding": 3, "is_polar": false, "nearest_neighbours_Å": {"Rh–Ga": 2.59, "Rh–Zn": 2.59, "Mn–Rh": 2.61}, "neighbours": {"Mn": "8 Rh at 2.61 Å and 6 Ga at 3.00 Å", "Rh": "2 Zn at 2.59 Å, 4 Ga (2 at 2.59 and 2 at 2.61 Å), 2 Mn at 2.61 Å and 6 Rh (1 at 2.98, 4 at 3.00 and 1 at 3.03 Å)", "Zn": "8 Rh at 2.59 Å and 6 Ga at 3.00 Å", "Ga1": "8 Rh at 2.59 Å, 4 Zn at 3.00 Å and 2 Mn at 3.00 Å", "Ga2": "8 Rh at 2.61 Å, 4 Mn at 3.00 Å and 2 Zn at 3.00 Å"}, "lowest_mixture_of_other_formulas": [{"formula": "Rh2MnGa", "space_group": "Fm-3m", "share_of_atoms": 0.5, "formation_energy_eV_per_atom": -0.681, "structure_is_from": "the Materials Project"}, {"formula": "Rh2ZnGa", "space_group": "Fm-3m", "share_of_atoms": 0.5, "formation_energy_eV_per_atom": -0.676, "structure_is_from": "the Materials Project"}], "energy_above_that_mixture_meV_per_atom": -3}, "structure": {"cell": {"a": 4.241, "c": 6.003}, "sites": [["Mn", "1a", 0, 0, 0], ["Rh", "4i", 0, 0.5, 0.2521], ["Zn", "1d", 0.5, 0.5, 0.5], ["Ga", "1b", 0, 0, 0.5], ["Ga", "1c", 0.5, 0.5, 0]], "relaxed_in": "r²SCAN", "before_relaxation": {"source": "a calculated one from the Open Quantum Materials Database", "space_group": "P4/mmm", "cell": {"a": 4.279, "c": 6.054}, "sites": [["Mn", "1a", 0, 0, 0], ["Rh", "4i", 0, 0.5, 0.2503], ["Zn", "1d", 0.5, 0.5, 0.5], ["Ga", "1b", 0, 0, 0.5], ["Ga", "1c", 0.5, 0.5, 0]]}}, "notes_on_the_results": {"notes": ["The formation energy is relative to antiferromagnetic δ-Mn (lower in r²SCAN than its usual form), fcc Rh, hcp Zn and α-Ga."]}, "run_times": {"relaxation_and_ground_state": ["The learned potential PET-OMat, first guess at the structure, which DFT may not use (8 atoms): 10 s on 4 vCPUs (AMD EPYC).", "r²SCAN single point, 9 runs (spin-polarised): from 12 s (8 atoms, 96 k-points) to 29 s (16 atoms, 200 k-points, light settings) on 4 vCPUs (AMD EPYC), summing to 3.0 min.", "r²SCAN single point, 4 runs (16 atoms, spin-polarised): from 13 s (250 k-points, light settings) to 25 s (384 k-points) on 16 vCPUs (AMD EPYC), summing to 66 s.", "r²SCAN relaxation, 2 runs (spin-polarised, 5 steps): 11 s (8 atoms, 360 k-points) and 24 s (16 atoms, 180 k-points) on 16 vCPUs (AMD EPYC).", "r²SCAN single point with band energies (16 atoms, 384 k-points, bands at 168 k-points, spin-polarised): 40 s on 16 vCPUs (AMD EPYC).", "Together these used 50 vCPU-minutes."]}}